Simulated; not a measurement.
{"formula": "La4RhIr2", "space_group": "C2/m", "property": "plasma frequency and Fermi velocity", "method": {"name": "r²SCAN", "program": "The DFT code and BoltzTraP2 26.3.1", "known_error": "In our tests on 28 metals, its plasma frequencies missed the measured ones by 13% in the median and were mostly too high, most of all in the magnets Fe and FeSn, at 1.7 and 2.6 times the measured."}, "notes": ["BoltzTraP2 interpolated the bands from 783 irreducible k-points. The sums over the Fermi surface are at 300 K, without spin–orbit coupling. The plasma frequency is Drude's, unscreened. All electrons are taken to have one mean free path λ, which isn't calculated. Correlations that make electrons heavier are left out."], "values": {"plasma_frequency_eV": 3.47, "rms_fermi_velocity_1e5_m_per_s": 4.75, "resistivity_times_mean_free_path_1e-16_ohm_m2": 20.2, "lowest_plasma_frequency_eV": 3.3, "highest_plasma_frequency_eV": 3.59, "resistivity_times_mean_free_path_along_best_axis_1e-16_ohm_m2": 18.4, "resistivity_times_mean_free_path_along_worst_axis_1e-16_ohm_m2": 22.7}, "structure": {"cell": {"a": 14.473, "b": 4.359, "c": 7.399, "beta": 120.85}, "sites": [["La", "4i", 0.1368, 0, 0.799], ["La", "4i", 0.3753, 0, 0.7059], ["Rh", "2a", 0, 0, 0], ["Ir", "4i", 0.2408, 0, 0.2404]], "relaxed_in": "r²SCAN", "starting_structure": "a calculated one from the Alexandria database"}, "ground_state": {"method": "r²SCAN", "program": "dft", "energy_above_hull_meV_per_atom": 11, "magnetic_order": "none"}, "notes_on_the_results": {"notes": ["The plasma frequency is 3.59 eV at 12° from the normal to the ab plane, 3.50 along b and 3.30 at 12° from a, with a root mean square of 3.47. On their own k-mesh, these sums have 0.58 states per eV and atom at the Fermi level.", "The resistivity times λ is 18.4 × 10⁻¹⁶ Ω m² normal to the ab plane, 19.8 along b and 22.7 along a, with a harmonic mean of 20.2."]}, "run_times": {"this_property": ["r²SCAN single point with band energies, 5 runs (7 atoms, 240 k-points): from 12 s (bands at 112 k-points) to 22 s (bands at 320 k-points) on 16 vCPUs (AMD EPYC), summing to 81 s.", "BoltzTraP2, band interpolation and Boltzmann transport, 3 runs (7 atoms, 4 bands): from 2 s (112 irreducible k-points) to 4 s (783 irreducible k-points) on 4 vCPUs (AMD EPYC), summing to 9 s.", "Together these used 22 vCPU-minutes."]}}